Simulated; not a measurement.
{"formula": "Y2Pd4InSn", "space_group": "P-3m1", "property": "optical response and colour of a metal", "method": {"name": "r²SCAN", "program": "dft", "known_error": "In our tests on 21 metals, its reflectance near 633 nm missed the measured one by 4 percentage points in the median, but by 19 to 28 in copper, TiN and AuAl₂, and in an earlier test by 38 in VN."}, "notes": ["The spectrum is that of independent particles, without local fields or spin–orbit coupling. The free electrons' damping isn't calculated, but taken as 0.1 eV. The transitions between bands are smeared by 0.1 eV, and their lifetimes, which would smooth peaks and dips, are left out.", "A reflectance is a flat surface's at normal incidence, and the colour is that of its mirror reflection in daylight. They and ε are means over polarisations. The film is free-standing and has that mean ε, and the sunlight is AM1.5G. The sphere is far smaller than the wavelength, and a value for a range is a mean over photon energy. The dip is the lowest clear local minimum from 390 to 750 nm, and its place is only rough.", "The lowest plasmon is taken as the first energy at which ε₁ rises through zero with an ε₂ under 2, or under 5 if that zero is sharp. The strongest peak of energy loss can lie far higher. Over 8 eV ε₁ often grazes zero, so the plasmon can be many eV wide, and another zero could have counted. Its energy hasn't been tested against measurement."], "values": {"unscreened_plasma_energy_of_free_electrons_eV": 4.99, "least_unscreened_plasma_energy_over_polarisations_eV": 3.51, "polarisation_of_plasmon_and_onset": "across c", "lowest_plasmon_eV": 12.2, "interband_onset_eV": null, "reflectance_percent": {"450 nm": 34, "550 nm": 33, "633 nm": 61, "650 nm": 64}, "permittivity_at_633_nm": {"ε1": -5.1, "ε2": 6.8}, "dip_in_reflectance": {"wavelength_nm": 520, "reflectance_percent": 32}, "interband_ε2": {"0.5 eV": 79, "0.75 eV": 25, "1 eV": 18, "1.25 eV": 16, "1.5 eV": 12, "2 eV": 6.2, "3 eV": 9.3, "5 eV": 8.4}, "plasmonic_quality_−ε1/ε2_at_633_nm": 0.75, "colour_CIELAB": {"L*": 69, "a*": 18, "b*": 6, "C*": 19}, "sunlight_absorbed_by_an_opaque_piece_percent": 39, "daylight_through_a_10_nm_film_percent": 53, "width_of_hyperbolic_range_eV": 0.0, "absorption_of_a_small_sphere_in_water_um2_per_um3": {"400 to 700 nm": 26, "700 to 1350 nm": 5.6}, "mean_interband_ε2_from_800_to_2500_nm": 24}, "structure": {"cell": {"a": 4.567, "c": 8.93}, "sites": [["Y", "2d", "1/3", "2/3", 0.2498], ["Pd", "2d", "1/3", "2/3", 0.5861], ["Pd", "2d", "1/3", "2/3", 0.9162], ["In", "1a", 0, 0, 0], ["Sn", "1b", 0, 0, 0.5]], "relaxed_in": "r²SCAN", "starting_structure": "a calculated one from the Open Quantum Materials Database"}, "ground_state": {"method": "r²SCAN", "program": "dft", "energy_above_hull_meV_per_atom": 1, "magnetic_order": "none"}, "notes_on_the_results": {"notes": ["The free electrons' plasma energy is 4.99 eV (5.6 across c and 3.5 along c). The plasmon is given for light polarised across c, where the crystal conducts best. That polarisation's ε₁ first rises through zero at 2.22 eV, but with an ε₂ of 4.8 that is too damped to count as a plasmon. With such a loss a zero counts only if its width is under a fifth of its energy, and this one's width is 0.58 eV. The lowest zero that is sharp, or has little loss, is the plasmon at 12.20 eV.", "Up to 8 eV, the mean ε₂ of the transitions between bands has local peaks of 11 at 3.4 eV and 5.5 at 7.4 eV. For light polarised across c, the ε₂ of the transitions between bands is already over 1 at 0.3 eV, the lowest energy that is looked at, so no onset is given. A clear window, in which it stays under 1 just above the plasmon, is looked for only where the plasmon lies under 5 eV.", "At 633 nm, depending on the polarisation, it reflects 63% across c and 56% along c, a contrast of 7 points.", "Between 0.5 and 5 eV, a small sphere of it in water absorbs with its most prominent peak at 2.04 eV, where its cross-section for each volume is 42 μm² per μm³ and ε is −3.3 + 4.1i for the polarisation that absorbs most. By 5 eV that cross-section has risen further, to 57. The sphere's plasmon needs ε₁ near −3.5 and a small ε₂.", "From 6.41 eV to 7.39 eV, ε₁ is negative for one polarisation and positive for another, and that is the widest of several such stretches. But to count as hyperbolic it has to be larger in size than ε₂ in both, and no such range is 0.05 eV wide. Within that stretch it comes nearest at 7.19 eV, where ε is −0.93 + 5.0i across c and 1.1 + 5.6i along c."]}, "run_times": {"this_property": ["r²SCAN single point with independent-particle optics (8 atoms, 450 k-points, 139 bands, k·p interpolation between the k-points): 91 s on 4 vCPUs (AMD EPYC)."]}}